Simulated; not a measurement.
{"property": "binding of a point defect to a dislocation", "host": "CdTe", "host_structure": "zinc-blende", "dislocation": "perfect screw dislocation", "burgers_vector": "1/2⟨110⟩, 4.64 Å long", "line": "⟨110⟩", "form": "shuffle set, in the middle of a six-membered ring (rings as seen along the line)", "defect": "Zn in place of Cd", "series": ["Substitutes for Cd, and its vacancy, at the perfect screw dislocation (shuffle set) in CdTe, by defect", "Zn in place of Cd at the dislocations of CdTe, by dislocation"], "definition": "The defect's energy in the perfect crystal less that at its best place found at the core, each over the same cell without it, so that a positive value means attraction. The defect is defined by the atoms added and removed, and may take any shape. The main value has the Fermi level at the middle of each method's own gap, and on each side the charge that HSE06 makes stable there, among those found. The cores' own bands keep their filling.", "cell": "A periodic cell of 576 atoms, 18.5 Å long along the line, has two straight dislocations of opposite sign. Each lies 23 Å from the nearest other, and the cell was strained to cancel its mean stress, except along the line. They were begun undissociated, and the cell is too small for widely split partials. One dislocation takes the defect.", "method": "Plane-wave PAW DFT in our DFT code, at 0 K, with no vibrations or spin–orbit coupling. Every run has a cutoff of 330 eV (the middle of its fade, and below the program's default for many elements), with our DFT code's larger frozen core for Cd and Te, and Gaussian smearing of 0.01 eV. r²SCAN relaxed the structures, at its own lattice. The values in HSE06 and a dielectric-dependent r²SCAN hybrid (13.3% exact exchange, which is 1/ε∞ in r²SCAN) are single points on those. Each supercell's energy follows our DFT code's search for lower electronic states, magnetic ones included. The reference is a perfect supercell of 576 atoms with the same length along the line. Forces are under 0.02 eV/Å, at the k-point (¼, ¼, ¼). Charged cells have Kumagai and Oba's correction, with r²SCAN's static permittivity (a mean of 10.7), and the two cells are aligned by the potential at the atoms farthest from the cores. A charge counts only where our own test finds its carriers bound to the defect, and not spread through the cell or along a core. A carrier that only a hybrid's own relaxation would trap is missed.", "search": "At the core the learned potential PET-MAD made 57 relaxations, from unlike sites and from random leaps. At each charge of the main search another learned potential relaxed 35 starts. DFT relaxed 13 structures: the lowest of those and some sites picked for their strain or bonding, and at other charges its own lowest and some with a bond opened. The perfect crystal was searched likewise, with 4 in DFT.", "known_errors": "This kind of calculation missed its small check against measurements. In Si, r²SCAN binds neutral O 44% and neutral B 90% more strongly than measured, and neutral Au 53% more weakly, though measurements average over sites. A weaker check of sites, mostly against images of nitride alloys, passed with 9 of 10: in eight cases in GaN, AlN and diamond (four from one experiment) r²SCAN puts the solute on the observed side of the core, as its size alone would, and in GaN it picks the dislocation that gathers more Al, but not the one that gathers more Mg. Binding energies in other hosts, and the charge levels, are unchecked. In 15 repeats, a cell with 1.8 times the atoms changed r²SCAN's binding by 0.025 eV (3%) on average, and by up to 0.08 eV (20%) for a charged dopant in GaAs. In 5, a longer line changed it by 0.016 eV (1%) on average. In 29 random cases, two searches from different seeds, one twice as wide and neither with exchanges of atoms, gave main values within 0.05 eV in 25. For a vacancy and an interstitial in SiC they differed by 0.6 and 0.7 eV (19 and 66%). In 6 cases the energy at some charge differed by over 0.1 eV, so the other charges and the levels are less sure. On 67 bindings in 14 semiconductors, r²SCAN in VASP differed by 0.024 eV (2%) on average, and at most by 0.18 eV (43%), for Cu in InP. That leaves out five in which VASP ended in another spin state, and those in which it gave no value. In 58 tests of r²SCAN, PBEsol and RPBE on small cells, these settings gave forces within 0.5% of those at 600 eV with the default cores.", "doubts": ["Some of these results are doubtful; see the notes after them."], "charge": {"at_the_core": 0, "in_the_perfect_crystal": 0}, "binding_energy_eV": {"r²SCAN": -0.02, "HSE06": 0.01, "dielectric-dependent r²SCAN hybrid": 0.02}, "agreement": "At least one is within 0.03 eV of zero, so the sign is unsure. They span 0.04 eV, or 240% of their mean size.", "by_charge": {"+2": {"r²SCAN at the core": "leaves holes in a band", "r²SCAN in the perfect crystal": "leaves holes in a band"}, "0": {"r²SCAN at the core": "3 Te at 2.56–2.59 Å, 0.0 μB", "r²SCAN in the perfect crystal": "4 Te at 2.68 Å, 0.0 μB", "binding_eV": {"r²SCAN": -0.02, "HSE06": 0.01}}, "−2": {"r²SCAN at the core": "leaves electrons in a band", "r²SCAN in the perfect crystal": "leaves electrons in a band"}}, "charge_levels": {"about": "Transitions between the charges that count, in eV above the perfect crystal's valence edge, so with no shallow, hydrogen-like ones. HSE06 has only the charges that r²SCAN makes stable, or nearly so, in or near its gap, at the core or in the crystal. The core's are given only within the window in which the clean core stays neutral, as judged by the clean array's bands and by opening a bond to trap two carriers. Here it's narrowed by a deeper trap, which separate runs found by relaxing a guest's charged form without the guest.", "r²SCAN": {"crystal's_gap": 1.17, "in_the_perfect_crystal": "none found", "window": [0.12, 1.07], "at_the_core": "none found", "binding_eV_with_the_Fermi_level_at_the_window's_ends": [-0.02, -0.02]}, "HSE06": {"crystal's_gap": 1.52, "in_the_perfect_crystal": "none found", "window": [0.25, 1.41], "at_the_core": "none found", "binding_eV_with_the_Fermi_level_at_the_window's_ends": [0.01, 0.01]}}, "by_place": {"about": "r²SCAN's binding at each unlike place that it relaxed, with the charge 0 there and in the perfect crystal.", "columns": ["x from the core's middle (Å)", "y", "the clean site's volume (% over the crystal's)", "nearest atoms", "binding (eV)"], "rows": [[12.2, -8.5, -0.1, "4 Te at 2.67–2.69 Å", 0.0, "between the dislocations"], [-3.1, -0.6, -0.9, "3 Te at 2.56–2.59 Å", -0.02], [2.8, -4.7, -0.2, "4 Te at 2.67–2.70 Å", -0.03], [-4.2, 2.9, -2.5, "4 Te at 2.67–2.70 Å", -0.03], [-5.2, -4.6, 0.6, "4 Te at 2.65–2.73 Å", -0.03], [1.4, -1.0, -0.9, "4 Te at 2.72–2.79 Å", -0.26]]}, "structures_in_r²SCAN": {"about": "Of the main states. Atoms are given in Å from the guest, with z along the line, and at the core y normal to {111}. The crystal's nearest neighbours are 2.84 Å apart. A Löwdin charge depends on its basis, and suits only a comparison of the two places.", "clean_core": {"period_ang": 4.64, "in_9.27_ang_of_line": {"rings_of_3_4_5_or_7_atoms": {}, "atoms_without_their_four_usual_neighbours": {}}, "shortest_and_longest_bonds_ang": {"Cd–Te": [2.8, 3.01]}, "least_and_greatest_bond_angle_deg": [89, 134]}, "at_the_core": {"ang_from_the_core's_middle": 3.2, "clean_site's_Voronoi_volume_percent_over_the_crystal's": -0.9, "clean_site's_neighbours": {"Te": 4}, "electron's_potential_energy_at_the_clean_site_over_the_far_atoms'_eV": -0.09, "nearest_atoms": "3 Te at 2.56–2.59 Å", "ang_off_its_site": 0.99, "host_atoms_that_moved_over_0.3_bonds": 0, "Lowdin_charge_e": 1.13, "moment_added_to_the_cell_muB": 0.0, "atoms": ["Zn 0.00 0.00 0.00", "Te 1.87 -1.14 -1.32", "Te -2.18 -1.19 0.68", "Te 0.24 2.58 -0.20", "Cd 0.45 -0.22 -3.85", "Cd -3.63 -0.27 -1.66", "Te 2.06 -1.22 3.37", "Cd -1.08 3.46 2.22", "Cd 4.41 -0.34 0.03", "Cd -1.12 3.55 -2.54", "Cd 1.89 -4.00 -0.95", "Cd 2.95 3.33 -1.07", "Cd -3.50 -0.24 3.04", "Te -2.19 -1.23 -3.90", "Cd -2.05 -4.06 1.07", "Te 4.28 2.33 1.19", "Te -3.74 2.52 -2.24"]}, "in_the_perfect_crystal": {"nearest_atoms": "4 Te at 2.68 Å", "ang_off_its_site": 0.0, "host_atoms_that_moved_over_0.3_bonds": 0, "Lowdin_charge_e": 1.17, "moment_added_to_the_cell_muB": 0.0, "relaxation_volume_from_the_cell's_pressure_ang3": -14.7, "atoms": ["Zn 0.00 0.00 0.00", "Te -2.53 -0.89 0.00", "Te 0.00 2.68 0.00", "Te 1.26 -0.89 2.19", "Te 1.26 -0.89 -2.19", "Cd -1.32 3.74 2.29", "Cd 3.97 0.00 -2.29", "Cd -3.97 0.00 -2.29", "Cd -1.32 3.74 -2.29", "Cd -3.97 0.00 2.29", "Cd 1.32 -3.74 2.29", "Cd 1.32 -3.74 -2.29", "Cd 3.97 0.00 2.29", "Cd -2.65 -3.74 0.00", "Cd 2.64 3.74 0.00", "Cd 0.00 0.00 4.59", "Cd 0.00 0.00 -4.59"]}}, "notes_on_the_results": {"doubts": ["The defect is hardly bound or is repelled, so the value is only that of the best place tried, 3 Å from the core's middle, and would tend to zero farther out."]}, "run_times": ["r²SCAN relaxation of the host alone in the dipole's cell, with a search for lower electronic states, in our DFT code (576 atoms): 68 s on one H100.", "a search of a defect's sites and shapes, with the learned potential PET-MAD, 2 runs (576 atoms): 197 to 208 s each on 16 vCPUs (AMD EPYC, AMD EPYC 9755).", "r²SCAN relaxation of the defect in the dipole's cell, with a search for lower electronic states, in our DFT code, 13 runs (576 atoms): 67 to 166 s each on one H100.", "relaxations with a learned potential, and not DFT, 6 runs (576 atoms): 5 to 6 s each on one shared H100.", "r²SCAN relaxation of the host after the guest has left, in the dipole's cell, with a search for lower electronic states, in our DFT code (576 atoms): 78 s on one H100.", "HSE06 single point of the defect in the dipole's cell, with a search for lower electronic states, in our DFT code, 2 runs (576 atoms): 168 to 172 s each on one H100.", "HSE06 single point of the host alone in the dipole's cell, with a search for lower electronic states, in our DFT code (576 atoms): 155 s on one H100.", "r²SCAN relaxation of carriers that the clean core traps, in the dipole's cell, with a search for lower electronic states, in our DFT code (576 atoms): 76 s on one H100.", "r²SCAN relaxation of carriers that the clean core traps, in the dipole's cell, with a search for lower electronic states, in our DFT code (576 atoms): 81 s on one H200.", "dielectric-dependent r²SCAN hybrid single point of the defect in the dipole's cell, with a search for lower electronic states, in our DFT code (576 atoms): 242 s on one H100.", "dielectric-dependent r²SCAN hybrid single point of the host alone in the dipole's cell, with a search for lower electronic states, in our DFT code (576 atoms): 225 s on one H100.", "r²SCAN relaxation of the host alone in the perfect supercell, with a search for lower electronic states, in our DFT code (576 atoms): 61 s on one H100.", "r²SCAN relaxation of the defect in the perfect supercell, with a search for lower electronic states, in our DFT code, 4 runs (576 atoms): 67 to 90 s each on one H100.", "HSE06 single point of the defect in the perfect supercell, with a search for lower electronic states, in our DFT code (576 atoms): 166 s on one H100.", "HSE06 single point of the host alone in the perfect supercell, with a search for lower electronic states, in our DFT code (576 atoms): 135 s on one H200.", "dielectric-dependent r²SCAN hybrid single point of the defect in the perfect supercell, with a search for lower electronic states, in our DFT code (576 atoms): 252 s on one H100.", "dielectric-dependent r²SCAN hybrid single point of the host alone in the perfect supercell, with a search for lower electronic states, in our DFT code (576 atoms): 201 s on one H200."]}